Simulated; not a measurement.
{"formula": "Y7Ga2Te2", "space_group": "Imm2", "property": "Bader charges", "method": {"name": "r²SCAN, with Bader's analysis of the density", "program": "our DFT code", "known_error": "In our tests on over 100 crystals, our DFT code's and VASP's mean charges of an element differed by 0.01 e in the median, and by about 0.3 e at most, in perchlorates, where our DFT code's match a calculation with all the electrons."}, "notes": ["Sites are numbered by element in the order of the structure's list, and are given only where an element's atoms differ by 0.05 e or more.", "A Bader charge is not an oxidation state: in a salt it's usually smaller, and in an alloy it also counts how the atoms share the space.", "Our own script averages the atoms' charges, and gives any maximum of the density on a bond between two like atoms of a non-metal or metalloid to those atoms.", "Electrons between the atoms, as in an electride, count as an atom's unless the density has a maximum there.", "The values leave out spin–orbit coupling.", "The remaining notes are on the crystal's structure and ground state.", "r²SCAN can give a metal moments that are too large, or that the real one lacks, and can choose the wrong order."], "structure": {"cell": {"a": 4.27, "b": 15.118, "c": 9.541}, "sites": [["Y", "2a", 0, 0, 0], ["Y", "4d", 0, 0.131, 0.4027], ["Y", "4d", 0, 0.3181, 0.614], ["Y", "4d", 0, 0.3535, 0.2439], ["Ga", "4d", 0, 0.2333, 0.9182], ["Te", "2a", 0, 0, 0.6586], ["Te", "2b", 0, 0.5, 0.7634]], "relaxed_in": "r²SCAN", "starting_structure": "a calculated one from the Alexandria database"}, "values": {"mean_charges_e": {"Y": 1.23, "Ga": -2.59, "Te": -1.73}, "charges_of_unlike_sites_e": {"Y1": 1.05, "Y2": 1.25, "Y3": 1.18, "Y4": 1.37, "Te1": -1.68, "Te2": -1.79}, "mean_basin_volumes_Å3": {"Y": 21.2, "Ga": 38.1, "Te": 41.6}}, "ground_state": {"method": "r²SCAN", "program": "our DFT code", "energy_above_hull_meV_per_atom": 1, "magnetic_order": "antiferromagnetic"}, "run_times": {"this_property": ["Our DFT code, r²SCAN single point with Bader charges (22 atoms, 144 k-points, spin-polarised): 2.3 min on 16 vCPUs (AMD EPYC)."]}}